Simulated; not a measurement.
{"formula": "La2MnAgAs2O2", "space_group": "P-4m2", "property": "relaxed structure and formation energy", "method": {"name": "r²SCAN", "program": "dft", "known_error": "On magnetic metals in our tests, it missed measured formation enthalpies by 0.08 eV per atom and volumes by 2% on average. Its competing phases and elements may have used any of our builds. Put on one zero, their energies agreed within 0.13 meV per atom in nine of ten, but about one magnetic run in fifty ended in another state."}, "notes": ["A learned potential took the relaxation's first steps, and DFT finished it. No distortion of lower symmetry was looked for, except any that an order of spins or orbitals brings, so the crystal may be unstable against one.", "The hull is built from a list of measured and predicted phases of these elements, in the same method. Most of those were relaxed by a learned potential and then loosely by DFT, which in a few left the potential's cell as it was.", "In our tests the cohesive energies of 22 transition metals missed by 0.4 eV per atom on average, and a compound carries its elements' errors in proportion.", "The states at the Fermi level are averaged over about 0.1 eV.", "A label such as O1 counts that element's sites, in the structure's order.", "Our list of phases has no other structure of this formula, so none was compared.", "r²SCAN can give a metal moments that are too large, or that the real one lacks, and can choose the wrong order."], "structure": {"cell": {"a": 4.142, "c": 9.135}, "sites": [["La", "2g", 0, 0.5, 0.3696], ["Mn", "1a", 0, 0, 0], ["Ag", "1b", 0.5, 0.5, 0], ["As", "2g", 0, 0.5, 0.8268], ["O", "1c", 0.5, 0.5, 0.5], ["O", "1d", 0, 0, 0.5]], "relaxed_in": "r²SCAN", "before_relaxation": {"source": "a calculated one from the Open Quantum Materials Database", "space_group": "P-4m2", "cell": {"a": 4.155, "c": 9.053}, "sites": [["La", "2g", 0, 0.5, 0.3699], ["Mn", "1a", 0, 0, 0], ["Ag", "1b", 0.5, 0.5, 0], ["As", "2g", 0, 0.5, 0.8185], ["O", "1c", 0.5, 0.5, 0.5], ["O", "1d", 0, 0, 0.5]]}}, "values": {"formation_energy_eV_per_atom": -2.013, "energy_above_hull_meV_per_atom": 36, "cohesive_energy_eV_per_atom": 5.19, "band_gap_eV": 0.0, "states_at_fermi_level_per_eV_per_atom": 0.26, "unenhanced_sommerfeld_coefficient_mJ_per_K2_per_mol_of_atoms": 0.62, "density_g_per_cm3": 6.59, "volume_Å3_per_atom": 19.59, "magnetic_order": "ferromagnetic", "kind_of_order_is_decided_in_this_method": true, "net_moment_μB_per_formula_unit": 4.0, "dimensions_of_bonding": 3, "is_polar": false, "nearest_neighbours_Å": {"La–O": 2.39, "Ag–As": 2.61, "Mn–As": 2.61}, "neighbours": {"La": "4 O at 2.39 Å and 4 As at 3.43 Å", "Mn": "4 As at 2.61 Å and 4 Ag at 2.93 Å [MnAs₄ tetrahedron, angles 105 to 112°]", "Ag": "4 As at 2.61 Å and 4 Mn at 2.93 Å [AgAs₄ tetrahedron, angles 105 to 112°]", "As": "2 Mn at 2.61 Å, 2 Ag at 2.61 Å and 4 La at 3.43 Å", "O1": "4 La at 2.39 Å", "O2": "4 La at 2.39 Å"}, "shortest_distances_of_other_pairs_Å": {"La–La": 3.78, "La–Mn": 3.96, "La–Ag": 3.96}, "lowest_mixture_of_other_formulas": [{"formula": "LaMnAsO", "space_group": "P4/nmm", "share_of_atoms": 0.5, "formation_energy_eV_per_atom": -2.198, "structure_is_from": "our own calculations"}, {"formula": "LaAsO", "space_group": "Cmcm", "share_of_atoms": 0.375, "formation_energy_eV_per_atom": -2.534, "structure_is_from": "Alexandria"}, {"formula": "Ag", "share_of_atoms": 0.125}], "energy_above_that_mixture_meV_per_atom": 36}, "notes_on_the_results": {"notes": ["Through its 4 As and 4 O, La shares faces with 4 La, edges with 4 La, 2 Mn and 2 Ag, and corners with 4 La, 4 Mn and 4 Ag. Through its 4 As, Mn shares edges with 4 La and 4 Ag, and corners with 8 La and 4 Mn (Mn–As–Mn 105°). Through its 4 As, Ag shares edges with 4 La and 4 Mn, and corners with 8 La and 4 Ag (Ag–As–Ag 105°).", "The formation energy is relative to double hcp La, antiferromagnetic δ-Mn (lower in r²SCAN than its usual form), fcc Ag, black As (not its usual form) and O₂ molecules."]}, "run_times": {"relaxation_and_ground_state": ["The learned potential PET-OMat, first guess at the structure, which DFT may not use (8 atoms): 11 s on 4 vCPUs (AMD EPYC).", "r²SCAN single point, 7 runs (spin-polarised): from 13 s (8 atoms, 64 k-points) to 38 s (16 atoms, 147 k-points, light settings) on 4 vCPUs (AMD EPYC), summing to 2.6 min.", "r²SCAN single point, 8 runs (spin-polarised): from 14 s (16 atoms, 150 k-points, light settings) to 2.6 min (32 atoms, 216 k-points) on 16 vCPUs (AMD EPYC), summing to 5.6 min.", "r²SCAN relaxation, 3 runs (spin-polarised, 6 steps): from 16 s (8 atoms, 294 k-points) to 2.5 min (32 atoms, 72 k-points) on 16 vCPUs (AMD EPYC), summing to 3.5 min.", "r²SCAN single point with band energies, 2 runs (8 atoms, 864 k-points, spin-polarised): 22 s (bands at 13 k-points) and 32 s (bands at 144 k-points) on 16 vCPUs (AMD EPYC).", "Together these used 2.9 vCPU-hours."]}}